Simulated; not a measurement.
{"formula": "CuAu", "space_group": "C2/m", "property": "Bader charges", "method": {"name": "r²SCAN, with Bader's analysis of the density", "program": "our DFT code", "known_error": "In our tests on over 100 crystals, our DFT code's and VASP's mean charges of an element differed by 0.01 e in the median, and by about 0.3 e at most, in perchlorates, where our DFT code's match a calculation with all the electrons."}, "notes": ["A Bader charge is not an oxidation state: in a salt it's usually smaller, and in an alloy it also counts how the atoms share the space.", "Our own script averages the atoms' charges, and gives any maximum of the density on a bond between two like atoms of a non-metal or metalloid to those atoms.", "Electrons between the atoms, as in an electride, count as an atom's unless the density has a maximum there.", "The values leave out spin–orbit coupling."], "caution": "The crystal's structure or ground state is in some doubt; see the notes after the results.", "structure": {"cell": {"a": 9.441, "b": 2.792, "c": 4.582, "beta": 105.77}, "sites": [["Cu", "4i", 0.1402, 0, 0.3518], ["Au", "4i", 0.3881, 0, 0.1682]], "relaxed_in": "r²SCAN", "starting_structure": "a calculated one from the Alexandria database"}, "values": {"mean_charges_e": {"Cu": 0.3, "Au": -0.3}, "mean_basin_volumes_Å3": {"Cu": 11.1, "Au": 17.9}}, "ground_state": {"method": "r²SCAN", "program": "our DFT code", "energy_above_hull_meV_per_atom": 16, "magnetic_order": "none"}, "notes_on_the_results": {"notes": ["The remaining notes are on the crystal's structure and ground state.", "The crystal lies 16 meV per atom above another structure of this formula, a measured one (COD 9004223) in space group P4/mmm."]}, "run_times": {"this_property": ["Our DFT code, r²SCAN single point with Bader charges (4 atoms, 3,888 k-points): 20 s on 16 vCPUs (Intel Xeon)."]}}